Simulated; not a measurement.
{"formula": "Ce3Tl", "space_group": "Pm-3m", "property": "plasma frequency and Fermi velocity", "method": {"name": "r²SCAN", "program": "The DFT code and BoltzTraP2 26.3.1", "known_error": "In our tests on 28 metals, its plasma frequencies missed the measured ones by 13% in the median and were mostly too high, most of all in the magnets Fe and FeSn, at 1.7 and 2.6 times the measured."}, "notes": ["BoltzTraP2 interpolated the bands from 85 irreducible k-points. The sums over the Fermi surface are at 300 K, without spin–orbit coupling. The plasma frequency is Drude's, unscreened. All electrons are taken to have one mean free path λ, which isn't calculated. Correlations that make electrons heavier are left out.", "These are the figures of the magnetic order that is given, and can change much with that order.", "Where Ce's 4f states lie at the Fermi level, their correlation can make the real velocity and plasma frequency far lower.", "The remaining notes are on the crystal's structure and ground state.", "r²SCAN leaves the 4f electron of trivalent Ce at the Fermi level, which can make an insulator a metal. A partly filled 4f shell has several states in r²SCAN, and a calculation can end in one that is up to 0.1 eV per atom above the lowest.", "r²SCAN can give a metal moments that are too large, or that the real one lacks, and can choose the wrong order."], "caution": "The crystal's structure or ground state is in some doubt; see the notes after the results.", "structure": {"cell": {"a": 4.906}, "sites": [["Ce", "3c", 0, 0.5, 0.5], ["Tl", "1a", 0, 0, 0]], "relaxed_in": "r²SCAN", "starting_structure": "a measured one from the Crystallography Open Database"}, "values": {"plasma_frequency_eV": 1.57, "rms_fermi_velocity_1e5_m_per_s": 1.12, "resistivity_times_mean_free_path_1e-16_ohm_m2": 31.9, "spin_polarisation_of_current_percent": -37}, "ground_state": {"method": "r²SCAN", "program": "dft", "energy_above_hull_meV_per_atom": 0, "magnetic_order": "ferromagnetic", "kind_of_order_is_decided_in_this_method": false}, "notes_on_the_results": {"notes": ["The mean plasma frequency is 0.88 eV for the majority spin and 1.30 eV for the minority spin, which add in squares. In these sums the two spins have 1.98 and 0.25 states per eV and atom, with root-mean-square velocities of 0.67 and 2.78 × 10⁵ m/s. With one relaxation time, the current's spin polarisation is 37%, in favour of the minority spin.", "The remaining notes are on the crystal's structure and ground state.", "Its volume ends 6% smaller than in the measured structure from which it began, which is beyond the usual error.", "The magnetic order is undecided, since the states that were compared may fill their orbitals differently."]}, "run_times": {"this_property": ["r²SCAN single point with band energies, 2 runs (4 atoms, 2,048 k-points, spin-polarised): 51 s (bands at 40 k-points) and 58 s (bands at 85 k-points) on 4 vCPUs (AMD EPYC).", "r²SCAN single point with band energies (4 atoms, 2,048 k-points, bands at 320 k-points, spin-polarised): 27 s on 16 vCPUs (AMD EPYC).", "BoltzTraP2, band interpolation and Boltzmann transport, 2 runs (4 atoms): 7 s (22 bands, 40 irreducible k-points) and 7 s (21 bands, 85 irreducible k-points) on 4 vCPUs (Intel Xeon).", "Together these used 15 vCPU-minutes."]}}